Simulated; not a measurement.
{"formula": "TiIrGe", "space_group": "Pnma", "property": "relaxed structure and formation energy", "method": {"name": "r²SCAN", "program": "dft", "known_error": "On alloys and other crystals with few anions or none in our tests, it missed measured formation enthalpies by 0.05 eV per atom and volumes by 1.5% on average. Its competing phases and elements may have used one too. Put on one zero, their energies agreed within 0.13 meV per atom in nine of ten, but about one magnetic run in fifty ended in another state."}, "notes": ["A learned potential took the relaxation's first steps, and DFT finished it. No distortion of lower symmetry was looked for, except any that an order of spins or orbitals brings, so the crystal may be unstable against one.", "The values with spin–orbit coupling rest on a further run, with no atom moved. All the others leave it out.", "The hull is built from a list of measured and predicted phases of these elements, in the same method. Most of those were relaxed by a learned potential and then loosely by DFT, which in a few left the potential's cell as it was.", "In our tests the cohesive energies of 22 transition metals missed by 0.4 eV per atom on average, and a compound carries its elements' errors in proportion.", "The states at the Fermi level are averaged over about 0.1 eV.", "The formation energy is relative to ω-Ti (lower in r²SCAN than its usual form), fcc Ir and diamond Ge."], "structure": {"cell": {"a": 6.295, "b": 3.943, "c": 7.363}, "sites": [["Ti", "4c", 0.0273, 0.25, 0.188], ["Ir", "4c", 0.1535, 0.25, 0.5612], ["Ge", "4c", 0.2598, 0.25, 0.8791]], "relaxed_in": "r²SCAN", "before_relaxation": {"source": "a calculated one from the Materials Project", "space_group": "Pnma", "cell": {"a": 6.295, "b": 3.947, "c": 7.37}, "sites": [["Ti", "4c", 0.0272, 0.25, 0.187], ["Ir", "4c", 0.1547, 0.25, 0.5607], ["Ge", "4c", 0.2607, 0.25, 0.8785]]}}, "values": {"formation_energy_eV_per_atom": -0.776, "energy_above_hull_meV_per_atom": 0, "cohesive_energy_eV_per_atom": 6.01, "band_gap_eV": 0.0, "states_at_fermi_level_per_eV_per_atom": 0.77, "unenhanced_sommerfeld_coefficient_mJ_per_K2_per_mol_of_atoms": 1.82, "density_g_per_cm3": 11.37, "volume_Å3_per_atom": 15.23, "magnetic_order": "none", "formation_energy_with_spin_orbit_eV_per_atom": -0.768, "band_gap_with_spin_orbit_eV": 0.0, "states_at_fermi_level_with_spin_orbit_per_eV_per_atom": 0.77, "dimensions_of_bonding": 3, "is_polar": false, "nearest_neighbours_Å": {"Ir–Ge": 2.43, "Ti–Ge": 2.7}, "neighbours": {"Ti": "5 Ge (1 at 2.70, 2 at 2.72 and 2 at 2.77 Å), 6 Ir at 2.86 to 2.98 Å and 4 Ti (2 at 3.28 and 2 at 3.42 Å)", "Ir": "4 Ge (1 at 2.43, 2 at 2.45 and 1 at 2.52 Å), 6 Ti at 2.86 to 2.98 Å and 2 Ir at 2.90 Å [distorted cuboctahedron]", "Ge": "4 Ir (1 at 2.43, 2 at 2.45 and 1 at 2.52 Å) and 5 Ti (1 at 2.70, 2 at 2.72 and 2 at 2.77 Å)"}, "shortest_distances_of_other_pairs_Å": {"Ge–Ge": 3.68}, "lowest_mixture_of_other_formulas": [{"formula": "Ti4Ir7Ge6", "space_group": "Im-3m", "share_of_atoms": 0.498, "formation_energy_eV_per_atom": -0.643, "structure_is_by_analogy": true}, {"formula": "Ti5Ge4", "space_group": "Pnma", "share_of_atoms": 0.297, "formation_energy_eV_per_atom": -0.737, "structure_is_from": "the Materials Project"}, {"formula": "Ti2Ir5Ge", "space_group": "Pbam", "share_of_atoms": 0.205, "formation_energy_eV_per_atom": -0.794, "structure_is_from": "Alexandria"}], "energy_above_that_mixture_meV_per_atom": -74}, "measured": ["The measured Debye temperature is 399 K, from the normal state's heat capacity, on a polycrystal (Meena et al., Advanced Science, 2025).", "The measured electron–phonon coupling is 0.48 ± 0.09, by McMillan's formula from the critical temperature, on a polycrystal (Meena et al., Advanced Science, 2025).", "The measured superconducting critical temperature is about 2.24 K, by resistivity, susceptibility and heat capacity, on a polycrystal (Meena et al., Advanced Science, 2025)."], "notes_on_the_results": {"notes": ["Another structure of this formula, one from the Materials Project in space group Ima2, lies 7 meV per atom above the crystal.", "The relaxed crystal is itself among the listed phases, one from the Materials Project, and the Materials Project or the COD lists a sample in its space group.", "No lower state came from starting with parallel or opposed spins."]}, "run_times": {"relaxation_and_ground_state": ["r²SCAN single point, 12 runs (12 atoms): from 13 s (192 k-points, light settings) to 43 s (200 k-points, spin-polarised, light settings) on 4 vCPUs (AMD EPYC), summing to 5.9 min.", "r²SCAN single point, 5 runs (spin-polarised, light settings): from 12 s (12 atoms, 200 k-points) to 26 s (24 atoms, 96 k-points) on 16 vCPUs (AMD EPYC), summing to 82 s.", "r²SCAN relaxation (12 atoms, 224 k-points, 8 steps): 11 s on 16 vCPUs (AMD EPYC).", "r²SCAN single point with band energies (12 atoms, 240 k-points, bands at 238 k-points): 15 s on 16 vCPUs (AMD EPYC).", "r²SCAN single point with density of states (12 atoms, 108 k-points, 864-point k-mesh for the density of states): 8 s on 16 vCPUs (AMD EPYC).", "r²SCAN+SOC single point with density of states (12 atoms, 108 k-points, 864-point k-mesh for the density of states): 30 s on 16 vCPUs (AMD EPYC).", "Together these used 62 vCPU-minutes."]}}